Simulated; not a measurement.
{"material": "amorphous SiO₂/largely crystalline HfO₂ with an oxide layer of 75% Zr and 25% Ti", "family": "dipole layers between amorphous silica and largely crystalline hafnia", "design": {"dopant": "Zr", "codopant": "Ti", "share": 25}, "added_cations_1e14_per_cm2": {"Ti": 1.81, "Zr": 5.44}, "method": "Learned potentials made this structure. NEP89 quenched the two films, and PET-MAD relaxed them, and then, with every mass set to 25 u, melted the middle of the stack at 5000 K, held it at 3200 K for 4.5 ps, cooled it to 1400 K in 9 ps and then to 100 K, and relaxed it. r²SCAN at 500 eV (PAW, Γ point, dipole correction) then relaxed it for up to 12 steps, towards 0.12 eV/Å. Atoms tagged 0 stayed where the potentials put them, and those tagged 2 moved as one body. The undoped stacks' and crystalline oxides' values were calculated beforehand in the DFT code, with the same PAW files. A threshold shift is the vacuum step of a blank, which is the same stack with a layer of HfO₂, less this stack's.", "check_against_measurements": "This method missed its check: for six elements, differences between mean shifts were 0.32 V off, where 0.25 was allowed and predicting no change gives 0.44. That supports a large change's direction, and not its size. The other quantities are unchecked. Measured with Ti alone, in other stacks: about +0.25 V for 1 nm of its oxide (Maeng et al., Applied Physics Letters 96, 082905, 2010). No measured shift was compared for Zr.", "limits": "There is no silicon channel, gate metal or fixed charge, and the layer was put at the interface by hand. The potentials have no explicit long-range electrostatics. PET-MAD's energies favour large dipoles more than r²SCAN's do, so it probably exaggerates differences between layers. The slab's free faces can set its gap. The melt's height is fixed by an assumed volume for each oxide, which the added thickness mostly repeats.", "note": "This is one small glass. Its step scatters from glass to glass by 0.6 to 1.2 V, depending on the layer, so only the mean of many is a prediction. A state's shares are as the DFT code divides it among the atoms, and another division would give other shares.", "zero_of_the_shifts": "The blank only adds HfO₂ to HfO₂, which should shift nothing, yet its vacuum step lies 0.26 ± 0.05 V from that of the stack with no layer, for an unknown cause. So the zero of these shifts is unsure by about that much, and those from the blank were mostly more negative than the measured ones. This layer's mean shift is negative from the blank and positive from the stack with no layer, so the calculation doesn't show which way it moves a threshold.", "threshold_shift_of_all_cells_V": {"mean": -0.047, "standard_error": 0.061, "cells": 127, "mean_from_the_stack_with_no_layer": 0.218}, "r2SCAN": {"vacuum_step_hafnia_less_silica_eV": -1.349, "slab_gap_eV": 4.233, "highest_filled_state_shares": {"O": 0.95, "Si": 0.0, "Hf": 0.01, "Zr": 0.02, "Ti": 0.01}, "lowest_empty_state_shares": {"O": 0.23, "Si": 0.0, "Hf": 0.07, "Zr": 0.1, "Ti": 0.59}, "threshold_shift_V": -0.24, "largest_force_left_eV_per_angstrom": 0.105, "dopants": {"Ti": {"effective_coordination_number": 3.91, "oxygen_bond_angstrom": 1.822, "share_of_its_oxygens_on_Si": 0.25, "share_of_its_oxygens_on_Hf": 0.5}, "Zr": {"effective_coordination_number": 5.07, "oxygen_bond_angstrom": 2.063, "share_of_its_oxygens_on_Si": 0.12, "share_of_its_oxygens_on_Hf": 0.62}}, "Si_O_Si_bridges": 45, "oxygens_on_one_Si": 6, "O_O_bonds": 0}, "structure_from_the_learned_potentials": {"cell_angstrom": [10.5, 10.5, 29.0], "elements": "O Si O O Si O O O O O O O Si Si O O Si Si O O Si O O O O O O Si Si O Si Si O Si Si Si O Si O O O Si Si O O O O O Si Si O O Si Si O O O O O O Si O O O O Si O O O O Si O O O O Hf O O Hf O O O O O O O Hf O O O O O O Hf O O O O Hf O O O Hf Hf O O Hf Hf O O O O O O O O Hf O Hf O Hf Hf O Hf O Hf O Hf O Hf Hf O Hf O O Hf O Hf Hf O O Hf O Hf Zr O O O O O Zr O O O Zr O O Zr Ti Zr O O O Ti O O O Zr", "tags": "111010100010011100000100100111111011000101011111000100100001010010110010122222112211112221212122112212111122211111121222122221212111212122211211111111111111111111111111", "positions_angstrom": [[2.193, 5.512, 9.927], [10.435, 0.382, 12.275], [0.216, 1.737, 11.377], [10.174, 3.996, 5.153], [4.576, 2.437, 11.042], [6.128, 1.006, 5.63], [5.544, 1.825, 9.921], [4.032, 7.667, 8.254], [0.287, 7.834, 7.468], [8.171, 8.088, 7.818], [3.708, 1.142, 11.476], [9.475, 1.37, 5.544], [5.433, 10.312, 6.525], [2.844, 4.139, 9.341], [9.944, 8.612, 9.77], [8.85, 0.054, 12.098], [9.619, 8.668, 8.218], [2.504, 10.096, 6.786], [2.319, 4.42, 5.531], [2.261, 8.677, 5.984], [0.765, 8.012, 5.924], [7.021, 6.953, 9.982], [1.303, 0.606, 6.413], [10.314, 9.224, 5.313], [6.183, 0.058, 11.836], [5.412, 8.695, 6.207], [7.575, 3.194, 5.454], [1.572, 5.735, 11.411], [4.573, 10.232, 11.559], [3.971, 3.773, 10.409], [6.701, 6.48, 11.552], [7.589, 0.81, 11.424], [9.971, 3.978, 9.777], [4.936, 7.294, 6.95], [6.791, 3.573, 12.443], [0.543, 3.125, 10.649], [6.409, 2.52, 7.757], [6.594, 1.3, 8.818], [6.242, 6.45, 7.397], [1.748, 2.945, 9.555], [8.523, 5.543, 8.376], [0.686, 8.328, 10.755], [10.264, 0.127, 6.197], [7.829, 0.861, 9.777], [0.395, 6.852, 11.379], [0.748, 9.588, 11.729], [5.155, 6.771, 11.972], [7.514, 7.129, 12.834], [9.132, 2.937, 5.861], [0.816, 5.0, 5.785], [6.099, 10.469, 8.008], [2.198, 8.122, 10.194], [6.217, 2.586, 6.132], [9.75, 4.507, 8.25], [0.46, 0.455, 13.796], [9.269, 3.171, 7.465], [0.504, 5.069, 7.383], [4.152, 6.164, 6.073], [0.719, 6.55, 5.22], [4.503, 9.451, 10.128], [3.755, 4.588, 6.304], [5.287, 2.988, 12.367], [2.544, 9.824, 8.378], [3.454, 4.271, 7.868], [6.15, 9.372, 16.879], [7.463, 6.754, 8.39], [7.023, 4.872, 11.523], [7.72, 2.344, 11.946], [3.888, 0.28, 6.384], [4.923, 3.544, 5.805], [3.357, 8.744, 9.261], [9.679, 10.195, 7.66], [3.974, 6.057, 17.943], [2.8, 2.468, 21.827], [0.075, 2.46, 22.022], [4.205, 7.71, 22.318], [2.833, 0.711, 23.778], [8.084, 0.712, 23.779], [0.049, 7.748, 18.429], [0.944, 8.486, 16.8], [0.068, 5.956, 22.026], [8.078, 4.211, 23.793], [3.784, 8.737, 17.621], [7.458, 0.571, 18.522], [9.228, 0.647, 20.297], [1.463, 3.98, 19.665], [9.451, 4.207, 22.318], [2.828, 4.208, 23.788], [0.394, 0.705, 23.837], [10.155, 3.367, 14.195], [2.792, 5.954, 21.83], [5.509, 8.648, 14.387], [8.042, 5.954, 21.832], [8.007, 6.1, 19.714], [8.051, 2.47, 21.832], [0.075, 9.455, 22.019], [5.046, 1.222, 15.451], [4.024, 7.654, 20.187], [1.542, 2.459, 23.41], [8.081, 7.708, 23.783], [0.872, 3.629, 16.534], [5.64, 7.714, 23.847], [5.114, 4.108, 18.477], [8.244, 2.288, 19.582], [7.776, 1.513, 15.608], [0.972, 4.229, 11.843], [4.204, 4.211, 22.317], [6.793, 2.462, 23.414], [5.321, 9.459, 22.026], [3.491, 2.733, 18.074], [1.686, 0.462, 19.22], [2.619, 0.612, 16.12], [1.426, 6.126, 18.069], [4.011, 4.407, 20.166], [10.063, 0.506, 16.347], [0.39, 7.708, 23.842], [1.11, 10.045, 15.463], [5.644, 0.711, 23.84], [9.456, 7.706, 22.315], [5.637, 4.211, 23.846], [8.057, 9.54, 19.692], [4.21, 0.713, 22.314], [2.829, 7.707, 23.785], [6.788, 5.96, 23.418], [5.326, 2.463, 22.025], [8.059, 10.266, 16.612], [5.318, 5.962, 22.031], [5.661, 7.422, 17.717], [2.799, 9.458, 21.829], [2.78, 6.087, 19.685], [2.997, 9.463, 19.604], [9.032, 4.276, 20.099], [1.541, 9.455, 23.41], [9.372, 6.082, 18.226], [8.051, 9.458, 21.83], [2.548, 2.141, 19.725], [0.387, 4.206, 23.844], [9.461, 0.707, 22.312], [6.791, 9.459, 23.412], [4.012, 0.686, 20.207], [2.743, 8.726, 14.99], [1.537, 5.955, 23.414], [9.581, 2.609, 18.137], [2.534, 7.042, 16.376], [3.918, 7.454, 13.387], [9.256, 7.751, 20.202], [6.718, 6.876, 16.118], [5.254, 3.699, 16.461], [6.457, 5.627, 18.581], [8.332, 8.986, 15.092], [3.578, 2.45, 16.012], [6.444, 2.979, 19.264], [2.439, 6.029, 12.739], [3.999, 6.515, 15.171], [0.107, 4.366, 18.292], [9.062, 9.082, 18.009], [6.794, 7.961, 19.332], [9.71, 2.52, 15.916], [6.824, 3.138, 15.597], [4.478, 9.822, 15.777], [1.545, 7.994, 19.735], [2.834, 3.368, 14.485], [3.802, 9.335, 12.62], [7.128, 7.772, 14.571], [8.195, 3.896, 16.363], [6.982, 3.916, 13.995], [1.195, 6.11, 15.292], [1.267, 4.483, 14.224]]}, "structure_after_r2SCAN": {"cell_angstrom": [10.5, 10.5, 29.0], "elements": "O Si O O Si O O O O O O O Si Si O O Si Si O O Si O O O O O O Si Si O Si Si O Si Si Si O Si O O O Si Si O O O O O Si Si O O Si Si O O O O O O Si O O O O Si O O O O Si O O O O Hf O O Hf O O O O O O O Hf O O O O O O Hf O O O O Hf O O O Hf Hf O O Hf Hf O O O O O O O O Hf O Hf O Hf Hf O Hf O Hf O Hf O Hf Hf O Hf O O Hf O Hf Hf O O Hf O Hf Zr O O O O O Zr O O O Zr O O Zr Ti Zr O O O Ti O O O Zr", "tags": "111010100010011100000100100111111011000101011111000100100001010010110010122222112211112221212122112212111122211111121222122221212111212122211211111111111111111111111111", "positions_angstrom": [[2.224, 5.512, 9.883], [10.537, 0.377, 12.232], [0.277, 1.728, 11.331], [10.174, 3.996, 5.153], [4.673, 2.481, 11.091], [6.128, 1.006, 5.63], [5.585, 1.85, 9.934], [4.032, 7.667, 8.254], [0.287, 7.834, 7.468], [8.171, 8.088, 7.818], [3.843, 1.181, 11.576], [9.475, 1.37, 5.544], [5.433, 10.312, 6.525], [2.877, 4.124, 9.344], [9.967, 8.577, 9.769], [8.952, 0.026, 12.067], [9.619, 8.668, 8.218], [2.504, 10.096, 6.786], [2.319, 4.42, 5.531], [2.261, 8.677, 5.984], [0.765, 8.012, 5.924], [7.081, 7.01, 9.96], [1.303, 0.606, 6.413], [10.314, 9.224, 5.313], [6.3, 0.043, 11.786], [5.412, 8.695, 6.207], [7.575, 3.194, 5.454], [1.629, 5.732, 11.374], [4.682, 10.256, 11.55], [3.978, 3.771, 10.451], [6.853, 6.446, 11.49], [7.704, 0.78, 11.364], [10.005, 3.982, 9.774], [4.936, 7.294, 6.95], [7.001, 3.589, 12.341], [0.593, 3.124, 10.621], [6.409, 2.52, 7.757], [6.594, 1.3, 8.818], [6.242, 6.45, 7.397], [1.781, 2.931, 9.516], [8.523, 5.543, 8.376], [0.724, 8.303, 10.736], [10.264, 0.127, 6.197], [7.866, 0.838, 9.718], [0.443, 6.84, 11.394], [0.841, 9.588, 11.67], [5.305, 6.699, 11.892], [7.696, 7.058, 12.755], [9.132, 2.937, 5.861], [0.816, 5.0, 5.785], [6.099, 10.469, 8.008], [2.234, 8.086, 10.178], [6.217, 2.586, 6.132], [9.75, 4.507, 8.25], [0.628, 0.459, 13.728], [9.269, 3.171, 7.465], [0.504, 5.069, 7.383], [4.152, 6.164, 6.073], [0.719, 6.55, 5.22], [4.506, 9.497, 10.117], [3.755, 4.588, 6.304], [5.469, 3.067, 12.354], [2.544, 9.824, 8.378], [3.454, 4.271, 7.868], [6.499, 9.378, 16.747], [7.463, 6.754, 8.39], [7.196, 4.851, 11.364], [7.863, 2.319, 11.85], [3.888, 0.28, 6.384], [4.923, 3.544, 5.805], [3.374, 8.756, 9.256], [9.679, 10.195, 7.66], [4.358, 6.064, 17.786], [3.267, 2.494, 21.664], [0.541, 2.486, 21.859], [4.671, 7.736, 22.154], [3.299, 0.737, 23.615], [8.55, 0.738, 23.616], [0.445, 7.752, 18.304], [1.314, 8.498, 16.69], [0.535, 5.983, 21.863], [8.545, 4.237, 23.63], [4.149, 8.75, 17.496], [7.87, 0.578, 18.379], [9.673, 0.671, 20.134], [1.882, 3.965, 19.5], [9.918, 4.233, 22.154], [3.295, 4.235, 23.625], [0.86, 0.731, 23.674], [10.491, 3.341, 14.12], [3.258, 5.98, 21.667], [5.765, 8.543, 14.27], [8.508, 5.98, 21.669], [8.425, 6.125, 19.558], [8.517, 2.496, 21.669], [0.541, 9.481, 21.855], [5.381, 1.144, 15.241], [4.486, 7.669, 20.007], [2.008, 2.485, 23.247], [8.547, 7.734, 23.62], [1.289, 3.611, 16.4], [6.106, 7.74, 23.684], [5.538, 4.12, 18.279], [8.671, 2.306, 19.431], [8.163, 1.534, 15.491], [1.071, 4.218, 11.798], [4.671, 4.237, 22.154], [7.259, 2.489, 23.251], [5.787, 9.485, 21.862], [3.918, 2.731, 17.884], [2.127, 0.506, 19.064], [2.952, 0.607, 15.932], [1.813, 6.125, 17.978], [4.443, 4.397, 19.994], [10.427, 0.44, 16.266], [0.856, 7.734, 23.679], [1.449, 10.011, 15.327], [6.111, 0.737, 23.677], [9.923, 7.732, 22.151], [6.104, 4.237, 23.683], [8.497, 9.569, 19.538], [4.676, 0.739, 22.15], [3.295, 7.734, 23.622], [7.255, 5.986, 23.254], [5.792, 2.49, 21.861], [8.414, 10.243, 16.456], [5.784, 5.988, 21.868], [6.014, 7.48, 17.682], [3.265, 9.484, 21.666], [3.216, 6.098, 19.536], [3.41, 9.49, 19.445], [9.473, 4.299, 19.936], [2.007, 9.481, 23.246], [9.759, 6.099, 18.065], [8.517, 9.484, 21.667], [3.011, 2.17, 19.561], [0.853, 4.232, 23.68], [9.928, 0.733, 22.149], [7.257, 9.486, 23.248], [4.463, 0.699, 20.043], [3.06, 8.656, 14.909], [2.003, 5.981, 23.251], [10.007, 2.603, 18.001], [2.866, 6.999, 16.259], [4.099, 7.403, 13.282], [9.702, 7.771, 20.053], [6.985, 6.844, 16.06], [5.674, 3.657, 16.281], [6.818, 5.669, 18.515], [8.622, 8.945, 14.947], [3.971, 2.424, 15.82], [6.882, 2.995, 19.042], [2.562, 6.027, 12.656], [4.224, 6.373, 14.983], [0.511, 4.382, 18.146], [9.425, 9.049, 17.839], [7.231, 7.995, 19.229], [10.124, 2.454, 15.825], [7.293, 3.203, 15.464], [4.811, 9.788, 15.618], [1.983, 8.015, 19.587], [3.182, 3.37, 14.331], [3.982, 9.344, 12.644], [7.392, 7.716, 14.5], [8.661, 3.932, 16.241], [7.358, 3.989, 13.849], [1.447, 6.106, 15.25], [1.583, 4.476, 14.17]]}, "run_times": ["melt and quench of 2 cells with the learned potential PET-MAD, 64 runs (168 atoms): 2,771 to 4,837 s each on 4 vCPUs (AMD EPYC, Intel Xeon).", "r²SCAN relaxation, 128 runs (168 atoms): 106 to 725 s each on 16 vCPUs (AMD EPYC, Intel Xeon).", "HSE06 single point, 4 runs (168 atoms): 511 to 561 s each on 16 vCPUs (AMD EPYC)."]}